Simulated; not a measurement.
{"formula": "CuAmOSe", "space_group": "P4/nmm", "property": "Bader charges", "method": {"name": "r²SCAN, with Bader's analysis of the density", "program": "our DFT code", "known_error": "In our tests on over 100 crystals, our DFT code's and VASP's mean charges of an element differed by 0.01 e in the median, and by about 0.3 e at most, in perchlorates, where our DFT code's match a calculation with all the electrons."}, "notes": ["A Bader charge is not an oxidation state: in a salt it's usually smaller, and in an alloy it also counts how the atoms share the space.", "Our own script averages the atoms' charges, and gives any maximum of the density on a bond between two like atoms of a non-metal or metalloid to those atoms.", "Electrons between the atoms, as in an electride, count as an atom's unless the density has a maximum there.", "The values leave out spin–orbit coupling.", "The remaining notes are on the crystal's structure and ground state.", "Nearly all the compounds of Am from which the hull is built are copies of like elements' compounds, so a missing competing phase is likelier than usual.", "A partly filled 5f shell has several states in r²SCAN, and a calculation can end in one that is up to 0.1 eV per atom above the lowest, with another gap and another ranking of the magnetic orders. In our tests against measurement, r²SCAN bound trivalent americium too weakly, by about 0.8 eV for each Am atom, and tetravalent by 0.4. So it can make americium divalent where it really isn't.", "The ground state's moments on americium are the spins alone, without the orbital moments that spin–orbit coupling brings. In trivalent americium, the usual kind, the orbital moment cancels the spin, so americium may really have no moment.", "r²SCAN puts the filled 5f levels of americium too high and the empty ones too low, which can close a gap, and then makes its magnetic order unreliable.", "r²SCAN can give a metal moments that are too large, or that the real one lacks, and can choose the wrong order."], "caution": "The crystal's structure or ground state is in some doubt; see the notes after the results.", "structure": {"origin_choice": 2, "cell": {"a": 3.941, "c": 8.849}, "sites": [["Cu", "2a", 0.75, 0.25, 0], ["Am", "2c", 0.25, 0.25, 0.3616], ["O", "2b", 0.75, 0.25, 0.5], ["Se", "2c", 0.25, 0.25, 0.8279]], "relaxed_in": "r²SCAN", "starting_structure": "a guess, made by putting other elements into another crystal's structure, with its cell estimated from like compounds, by learned potentials and a fit to DFT's volumes"}, "values": {"mean_charges_e": {"Cu": 0.36, "Am": 1.92, "O": -1.3, "Se": -0.99}, "mean_basin_volumes_Å3": {"Cu": 13.2, "Am": 18.6, "O": 12.0, "Se": 24.9}}, "ground_state": {"method": "r²SCAN", "program": "our DFT code", "energy_above_hull_meV_per_atom": 0, "magnetic_order": "ferromagnetic"}, "notes_on_the_results": {"notes": ["The remaining notes are on the crystal's structure and ground state.", "Spin–orbit coupling takes the ground state's density of states at the Fermi level from 0.45 to 0.64 per eV per atom. So large a change may come from a sharp peak, and is then unreliable."]}, "run_times": {"this_property": ["Our DFT code, r²SCAN single point with Bader charges (8 atoms, 648 k-points, spin-polarised): 38 s on 4 vCPUs (AMD EPYC)."]}}